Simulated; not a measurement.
{"formula": "La2MgCoZn", "space_group": "P4/mmm", "property": "orbital make-up of the electronic states", "method": {"name": "r²SCAN, with Löwdin's projections of the states", "program": "our DFT code", "known_error": "In our tests on 61 crystals, our DFT code and VASP agreed within 0.05 eV on a centre and 1 point on a share nine times in ten, but another choice of orbitals often changes a share by 10 to 60% of itself, and typically moves a centre by 0.1 eV, or by 0.3 for an early metal's d and 0.7 for a metal's p."}, "notes": ["Our DFT code projects the states on free atoms' orbitals, made orthogonal by Löwdin's method, and our own script averages over energy, so counts and shares are approximate.", "A shell's centre is the mean energy of the middle 80% of its filled states, over all its element's atoms, and its marks are the means around their 10% and 90% points. Its count includes its share of the bonds, so a formally empty shell has one too.", "In our tests against measurement (in arXiv:1505.05245 and arXiv:2007.11150), r²SCAN put the d states of Zn and Cd 1.6 to 3.2 eV too high.", "Energies are from the Fermi level, and states are counted down to −12 eV, or −17 for La 5d and Zn 3d. A shell may have gaps between its marks, so its centre is a mean and needn't be a level. Weight in a distant band can pull a mark far out, and the centre too.", "Densities of states are of both spins, and are converged to about 5%, except beside narrow peaks and in dips. Those at the Fermi level are averaged over about 0.1 eV, so beside a steep edge they take in its tail.", "The rest of the states lies in shells that aren't named, such as most elements' outer s, or in no orbital, as between the atoms. Most metals' empty p shells aren't projected on, so their neighbours' counts and shares take in part of that weight.", "The d shell of La is wide enough to take in part of the neighbours' states, so its weight in the filled states and at the Fermi level can be too high.", "The f shell of La is empty in the free atom, so its count is mixed in from other states, and its weight in the filled states and at the Fermi level depends much on the projection.", "The remaining notes are on the crystal's structure and ground state.", "r²SCAN puts the magnetic metals Cr, Fe and Co too low in energy beside many of their compounds, so one that has been made can seem unstable, most of all where that element is among its competing phases."], "values": {"filled_shells": {"La 5d": {"electrons_per_atom": 2.6, "centre_eV": -1.87, "lower_mark_eV": -3.6, "upper_mark_eV": -0.4}, "La 4f": {"electrons_per_atom": 0.2, "centre_eV": -1.34, "lower_mark_eV": -2.4, "upper_mark_eV": -0.3}, "Co 3d": {"electrons_per_atom": 8.0, "centre_eV": -1.94, "lower_mark_eV": -2.7, "upper_mark_eV": -1.1}, "Zn 3d": {"electrons_per_atom": 10.0, "centre_eV": -6.95, "lower_mark_eV": -7.1, "upper_mark_eV": -6.9}}, "states_at_the_fermi_level_per_eV_per_atom": 0.84, "mean_states_per_eV_per_atom_in_ranges_from_the_fermi_level": {"−1.5 to 0 eV": 0.72, "−0.3 to 0 eV": 0.53, "0 to 0.3 eV": 1.1, "0 to 1.5 eV": 0.87}, "shares_at_the_fermi_level_percent": {"La 5d": 55, "Co 3d": 12, "La 4f": 5, "the rest": 27}, "states_at_the_fermi_level_per_eV_per_atom_of_its_element": {"La 5d": 1.16, "La 4f": 0.11, "Co 3d": 0.52, "Zn 3d": 0.01}}, "structure": {"cell": {"a": 5.212, "c": 4.828}, "sites": [["La", "2e", 0, 0.5, 0.5], ["Mg", "1a", 0, 0, 0], ["Co", "1d", 0.5, 0.5, 0.5], ["Zn", "1c", 0.5, 0.5, 0]], "relaxed_in": "r²SCAN", "starting_structure": "a calculated one from the Alexandria database"}, "ground_state": {"method": "r²SCAN", "program": "our DFT code", "energy_above_hull_meV_per_atom": 146, "magnetic_order": "none"}, "notes_on_the_results": {"notes": ["Within 1.5 eV of the Fermi level the density of states, per eV and atom and averaged over about 0.1 eV, is highest (1.24) at +0.10 eV. Within 1.5 eV of the Fermi level it is lowest (0.48) at −0.20 eV."]}, "run_times": {"this_property": ["Our DFT code, r²SCAN single point with density of states (5 atoms, 392 k-points, 2,366-point k-mesh for the density of states): 59 s on 4 vCPUs (Intel Xeon)."]}}